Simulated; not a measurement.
{"title": "A matched pair for the selective deposition of Mo: MoCl₅, with SiMe₃(NMe₂) as the inhibitor, on NH-covered TiN and on SiO₂", "precursor": "MoCl₅ [molybdenum pentachloride]", "inhibitor": "SiMe₃(NMe₂) [(dimethylamino)trimethylsilane]", "co-reactant": "H₂ [hydrogen]", "series": ["Selective deposition: MoCl₅ [molybdenum pentachloride], after SiMe₃(NMe₂) [(dimethylamino)trimethylsilane], on two surfaces. The first is each member in turn, and the second is amorphous SiO₂ with 4.1 OH per nm²"], "method": "Plane-wave PAW DFT, on periodic slabs. Learned potentials quenched any glass and proposed the poses and paths, and r²SCAN+rVV10 refined the lowest, so it gives the structures, bond lengths and charges. The other functionals' energies are single points on those structures, with hybrids only where the slab has a gap. A lower pose or path may exist, and only a few sorts of first reaction were searched. On a layer those were up to three sorts at what is left of the surface, and one attack on the inhibitor.", "known_errors": "Such calculations failed our test of whether they predict a measured selectivity. A kinetic rule, which we fixed beforehand, turned their energies into a call of growth on one surface, on the other, or with no selectivity. It was right for 22 of 50 published cases (44%), where always saying “no selectivity” is right for 25. Of the 25 selective cases it got 6 and had 3 backwards, and it called 9 of the other 25 selective. Where all the functionals agreed it was right for 19 of 38. On 24 further cases it got 11, as does that same guess. This tests the slabs, the energies and that rule together, and says nothing of any one energy's accuracy. The simpler comparisons of rates that are given here weren't tested themselves, and neither they nor the methods' agreement should be read as a forecast of whether or where a film grows. Each surface is one small, ideal patch, which is taken to stay as it is. A rate is that of the most reactive site that was found, however scarce, so a face with few such sites can seem as reactive as one with many. Steps, grain boundaries, dirt, later reactions, the precursor's decomposition in the gas and the growth of nuclei are left out, so a ratio of first steps' rates isn't a film's selectivity. This method's transition states missed our check against measurements: r²SCAN+rVV10 put 18 of 19, mostly of small molecules on silicon and metals, lower against the gas than experiments do, and was off by 0.38 eV on average (76% of their mean size, or 3.7 decades in a rate at 250 °C), and rev-vdW-DF2 by 0.30 eV (59%). A second check judged r²SCAN+rVV10's mean errors by pass marks that we fixed beforehand. Its measurements are mostly of small molecules, and its desorptions mostly of weakly bound ones, near 200 K. The 55 free-energy barriers to desorption from metals were 22% off, mostly too high, which passes, but is no better than guessing one value for all (rev-vdW-DF2 was 30% off, mostly too low, and misses). Without Au and Ag r²SCAN+rVV10's error is 32%, which would miss. The 31 on bare oxides and graphite were 18% off, which passes (rev-vdW-DF2 was 29% off, and misses). The 20 prefactors of desorption were 1.5 decades off, mostly too high, which only just passes, but is no better than guessing one value for all. The 16 free-energy barriers to a first reaction on metals were 26% off, mostly too low, which misses (rev-vdW-DF2 was 26% off, mostly too low, and misses). The 14 free-energy barriers to a layer's decomposition on metals were 51% off, mostly too high, which misses, and is no better than guessing one value for all (rev-vdW-DF2 was 50% off, and misses). The worst was four times too high, in a perfect layer that left its fragments no free site, and 3 more layers gave no value. The 10 chances that a precursor reacts at a collision were 4.2 decades off, too high in 8, which misses, and is no better than guessing one value for all (rev-vdW-DF2 was 4.0 decades off, too high in 8, and misses). About half of those references are our estimates from the dose that saturates a face, whereas the calculation is for its best site. The 12 chances that H₂ or CH₄ reacts at a collision with a metal were 1.6 decades off, too high in 12, which passes (rev-vdW-DF2 was 1.0 decades off, too high in 10, and passes). The 43 full layers' densities were 27% off, which misses. On metals the outcome was right for 42 of 43 molecules that react on heating, and 18 of 27 that leave whole, which misses. Another 5 of its slowest cases hadn't ended. No rate was checked for a precursor of Mo, Ru or Hf, on a native oxide, or for any precursor on a layer. The SiO₂ slab isn't in its lowest form. The values here count from the slab as it was prepared, unless they say otherwise.", "definitions": "Energies are electronic ones, in eV, with no zero-point term. A binding energy, a top and a reaction energy count from the surface and the molecule apart, and are negative where they lie lower. A reaction's top is its highest saddle, or what stands in for one, and its products may lie higher still. Its barrier is that top above the whole molecule's bound state, as it's given. No barrier was searched between that state and the gas or a path's start, so the desorption barrier is taken as the binding's size. A reaction's values are those of the site where its path was followed, and its product may lie lower at another. A table of the fastest reaction's rates takes each method's own fastest at each temperature. But on a layer each reaction's way in from the gas was followed too, and gives the top where it's the harder step. A layer's loss counts from the intact layer, with any co-reactant apart. It's that of one of the better-held molecules, so a weaker one may go sooner, and the last ones later. A method that has no value for it is given r²SCAN+rVV10's in the fates. Those and the uptakes are a freshly dosed layer's, before any co-reactant. A star marks what is bound to the surface, and ·H a molecule or ligand that has taken up a hydrogen.", "rates": {"about": "Rates are by transition-state theory, from each named method's energies on r²SCAN+rVV10's structures, with a value for each temperature. The spread is the range of the methods' logarithms. rev-vdW-DF2 and optB88-vdW are close kin, so their agreement shows little. Gases are ideal, with their translation, rigid rotation, symmetry number and spin. Calculated vibrations are r²SCAN+rVV10's harmonic ones, of the whole molecule and of the surface's light atoms that it engages. A small imaginary one counts as real, and any under 50 cm⁻¹ is raised to that. Vibrations from the clean face are r²SCAN+rVV10's harmonic ones for the same sort of state without the inhibitor, so they leave out any entropy that crowding takes. Estimated vibrations come from a rule of ours, which turns a gas's rigid motions into soft vibrations and is fitted to calculated ones, so their prefactors are only typical ones. On 919 calculated states, most of them outside that fit, it misses the free energy's thermal part by 12% on average (about 13-fold in a rate at 280 °C), and by far more with bulky ligands, so it's shifted to match a like calculated state where there is one. Every site is taken to cover 0.2 nm², to match the calculated one, to ignore its neighbours and to trap each molecule that strikes it while it's empty. Desorption follows from that by detailed balance. “At once” marks a constant over kT/h, about 10¹³ s⁻¹, where this theory fails and no spread is given. A reaction's rate is how fast an unreacted site is converted for good, if that were its only reaction. A product can fall back until its by-product leaves, or until a further step uses it up, which is assumed to take a second. Only the time that a site spends unreacted is counted, so a rate can exceed that step's. A layer's group that leaves as a molecule counts as lost only once it's in the gas. The rate includes the wait for a molecule, so it can't exceed the collisions, and methods that all reach that limit may still differ on the barrier. Tunnelling, other conformers and a weakly bound molecule's free gliding are left out, so the spread isn't the whole error. These are single steps on an ideal face, and not rates of growth.", "celsius": [250, 400, 550], "pressures_Pa": {"precursor": 10, "inhibitor": 100, "co-reactant": 100}}, "surfaces": {"NH-covered TiN": {"is": "TiN(111), with a full layer of NH in the places of the next N", "note": "The full, ordered layer is an idealised ending.", "work_function_eV": {"r²SCAN+rVV10": 2.49}}, "SiO₂": {"is": "amorphous SiO₂ with 4.1 OH per nm²", "note": "This is one patch of 1.5 nm² of one glass, whose sites differ from each other and from other patches'. It has strained small rings, and hollows about 5 Å deep.", "slab's_band_edges_from_the_vacuum_eV": {"r²SCAN+rVV10": {"highest_filled": -8.15, "lowest_empty": -1.93}, "HSE06-D3(BJ)": {"highest_filled": -9.09, "lowest_empty": -1.75}}}}, "precursor_on_the_clean_surfaces": {"NH-covered TiN": {"cell": "0.93 nm², 120 atoms before the gas, 3×3 k-points and 540 eV", "doubts": ["Some of these results are doubtful; see the notes after them."], "whole_molecule": {"held_by": "its charge, as an ion, with 5 hydrogen bonds between its Cl and the face's H", "shortest_distances_Å": {"its Cl to the face's H": 2.43}, "its_most_stretched_bond": "Mo–Cl, by 8%", "bader_charge_of_the_bound_molecule_e": -0.87, "binding_energy_eV": {"r²SCAN+rVV10": -2.46, "rev-vdW-DF2": -1.88, "optB88-vdW": -2.12, "spread": "0.58 eV (24%)"}, "vibrations": "calculated", "desorption": {"log10_prefactor_per_second_at_400_C": 16.6, "log10_rate_constant_per_second": {"r²SCAN+rVV10": [-5.8, -0.8, 2.4], "rev-vdW-DF2": [-0.2, 3.6, 5.9], "optB88-vdW": [-2.5, 1.7, 4.4], "spread": [5.6, 4.4, 3.5]}}}, "fastest_reaction_by_r²SCAN+rVV10_at_400_C": {"equation": "N–H* + MoCl₅ → N–MoCl₄* + HCl", "sort": "exchange of its Cl with the face's N–H", "lengths_at_its_top_Å": {"N–H, parting": 2.76, "H–Cl, forming": 1.31, "Mo–N, forming": 2.98}, "barrier_eV": {"r²SCAN+rVV10": 1.45, "rev-vdW-DF2": 1.56, "optB88-vdW": 1.55, "spread": "0.11 eV (8%)"}, "top_eV": {"r²SCAN+rVV10": -1.01, "rev-vdW-DF2": -0.32, "optB88-vdW": -0.57, "spread": "0.69 eV (68%)"}, "reaction_energy_with_the_by_product_in_the_gas_eV": {"r²SCAN+rVV10": -0.69, "rev-vdW-DF2": -0.15, "optB88-vdW": -0.35, "spread": "0.54 eV (78%)"}, "the_same_with_the_product_settled_to_a_lower_form_which_the_rates_do_not_use_eV": {"r²SCAN+rVV10": -2.08, "rev-vdW-DF2": -1.87, "optB88-vdW": -2.0, "spread": "0.21 eV (10%)"}, "desorption_barrier_of_the_by_product_eV": {"r²SCAN+rVV10": 0.44, "rev-vdW-DF2": 0.26, "optB88-vdW": 0.31, "spread": "0.18 eV (41%)"}, "vibrations": "calculated", "log10_prefactor_per_second_at_400_C": 11.8, "notes_on_the_results": {"doubts": ["A path with a saddle 0.24 eV lower was passed over, for its poorer product or its other stages."]}}, "note_on_the_rates": "They take the molecule to wait as the bound ion, whose coverage isn't known. An empty site's rate, which is an upper limit, has a log10 of 4.1 at 400 °C in r²SCAN+rVV10.", "log10_rate_of_the_fastest_reaction_per_site_per_second": {"r²SCAN+rVV10": [-1.2, 1.7, 3.4], "rev-vdW-DF2": [-2.3, 0.7, 1.0], "optB88-vdW": [-2.2, 0.9, 2.4], "spread": [1.1, 1.0, 2.4]}, "notes_on_the_results": {"doubts": ["The bound molecule is an ion, with a Bader charge of -0.9 e and no bond to the face. Its periodic images repel it, so a lone one would bind more strongly."]}}, "SiO₂": {"cell": "1.45 nm², 101 atoms before the gas, 1×1 k-points and 540 eV", "whole_molecule": {"held_by": "1 bond between its Mo and the face's O and 1 hydrogen bond between its Cl and the face's H", "shortest_distances_Å": {"its Mo to the face's O": 2.28, "its Cl to the face's H": 2.11}, "bader_charge_of_the_bound_molecule_e": -0.04, "binding_energy_eV": {"r²SCAN+rVV10": -1.08, "rev-vdW-DF2": -0.9, "optB88-vdW": -1.18, "HSE06-D3(BJ)": -1.15, "spread": "0.28 eV (26%)"}, "vibrations": "calculated", "desorption": {"log10_prefactor_per_second_at_400_C": 17.6, "log10_rate_constant_per_second": {"r²SCAN+rVV10": [8.3, 10.4, 11.7], "rev-vdW-DF2": [10.0, 11.7, 12.8], "optB88-vdW": [7.4, 9.7, 11.1], "HSE06-D3(BJ)": [7.6, 9.9, 11.3], "spread": [2.6, 2.0, 1.7]}}}, "fastest_reaction_by_r²SCAN+rVV10_at_400_C": {"equation": "O–H* + MoCl₅ → O–MoCl₄* + HCl", "doubts": ["Some of these results are doubtful; see the notes after them."], "sort": "exchange of its Cl with the face's O–H", "lengths_at_its_top_Å": {"O–H, parting": 1.83, "H–Cl, forming": 1.31, "Mo–O, forming": 1.96}, "barrier_eV": {"r²SCAN+rVV10": 0.66, "rev-vdW-DF2": 0.6, "optB88-vdW": 0.56, "HSE06-D3(BJ)": 0.64, "spread": "0.10 eV (15%)"}, "top_eV": {"r²SCAN+rVV10": -0.41, "rev-vdW-DF2": -0.31, "optB88-vdW": -0.62, "HSE06-D3(BJ)": -0.51, "spread": "0.31 eV (76%)"}, "reaction_energy_with_the_by_product_in_the_gas_eV": {"r²SCAN+rVV10": -0.2, "rev-vdW-DF2": -0.15, "optB88-vdW": -0.4, "HSE06-D3(BJ)": -0.35, "spread": "0.25 eV (125%)"}, "the_same_with_the_product_settled_to_a_lower_form_which_the_rates_do_not_use_eV": {"r²SCAN+rVV10": -0.67, "rev-vdW-DF2": -0.5, "optB88-vdW": -0.65, "HSE06-D3(BJ)": -0.72, "spread": "0.22 eV (33%)"}, "desorption_barrier_of_the_by_product_eV": {"r²SCAN+rVV10": 0.34, "rev-vdW-DF2": 0.31, "optB88-vdW": 0.4, "HSE06-D3(BJ)": 0.37, "spread": "0.09 eV (26%)"}, "vibrations": "calculated", "log10_prefactor_per_second_at_400_C": 13.3, "notes_on_the_results": {"doubts": ["Another proposed path, which might be lower, came to nothing in DFT."]}}, "log10_rate_of_the_fastest_reaction_per_site_per_second": {"r²SCAN+rVV10": [3.1, 2.3, 1.8], "rev-vdW-DF2": [2.2, 1.6, 1.2], "optB88-vdW": [4.1, 3.7, 3.1], "HSE06-D3(BJ)": [3.8, 3.0, 2.4], "spread": [1.9, 2.1, 1.9]}, "other_reactions": [{"equation": "MoCl₅ → MoCl₄* + Cl*", "no_result": "DFT followed it, but its top, its product or its rate was unsound, so its values are left out. As calculated it wasn't clearly faster than those that are given, though it might be."}]}}, "inhibitor_on_the_clean_surfaces": {"NH-covered TiN": {"cell": "0.93 nm², 120 atoms before the gas, 3×3 k-points and 540 eV", "whole_molecule": {"held_by": "1 hydrogen bond between its N and the face's H", "shortest_distances_Å": {"its N to the face's H": 2.19}, "bader_charge_of_the_bound_molecule_e": 0.01, "binding_energy_eV": {"r²SCAN+rVV10": -0.66, "rev-vdW-DF2": -0.58, "optB88-vdW": -0.78, "spread": "0.20 eV (30%)"}, "vibrations": "calculated", "desorption": {"log10_rate_constant_per_second": {"r²SCAN+rVV10": [12.3, "at once", "at once"], "rev-vdW-DF2": [13.0, "at once", "at once"], "optB88-vdW": [11.1, 12.5, "at once"], "spread": [1.9, null, null]}}}, "fastest_reaction_by_r²SCAN+rVV10_at_400_C": {"equation": "N–H* + SiMe₃(NMe₂) → N–SiMe₃* + HNMe₂", "sort": "exchange of its NMe₂ with the face's N–H", "lengths_at_its_top_Å": {"N–H, parting": 2.29, "H–N, forming": 1.04, "Si–N, forming": 2.26}, "barrier_eV": {"r²SCAN+rVV10": 2.52, "rev-vdW-DF2": 2.47, "optB88-vdW": 2.52, "spread": "0.05 eV (2%)"}, "top_eV": {"r²SCAN+rVV10": 1.86, "rev-vdW-DF2": 1.89, "optB88-vdW": 1.74, "spread": "0.15 eV (8%)"}, "reaction_energy_with_the_by_product_in_the_gas_eV": {"r²SCAN+rVV10": -0.36, "rev-vdW-DF2": -0.27, "optB88-vdW": -0.37, "spread": "0.10 eV (28%)"}, "desorption_barrier_of_the_by_product_eV": {"r²SCAN+rVV10": 0.47, "rev-vdW-DF2": 0.42, "optB88-vdW": 0.54, "spread": "0.12 eV (26%)"}, "vibrations": "calculated", "log10_prefactor_per_second_at_400_C": 9.1}, "log10_rate_of_the_fastest_reaction_per_site_per_second": {"r²SCAN+rVV10": [-22.8, -18.4, -15.6], "rev-vdW-DF2": [-23.1, -18.7, -15.8], "optB88-vdW": [-21.7, -17.6, -14.9], "spread": [1.4, 1.1, 0.9]}}, "SiO₂": {"cell": "1.45 nm², 101 atoms before the gas, 1×1 k-points and 540 eV", "whole_molecule": {"held_by": "1 hydrogen bond between its N and the face's H", "shortest_distances_Å": {"its N to the face's H": 1.61}, "its_most_stretched_bond": "Si–N, by 3%", "bader_charge_of_the_bound_molecule_e": 0.12, "binding_energy_eV": {"r²SCAN+rVV10": -1.08, "rev-vdW-DF2": -1.06, "optB88-vdW": -1.3, "HSE06-D3(BJ)": -1.18, "ωB97M-V": -1.06, "spread": "0.24 eV (22%)"}, "vibrations": "calculated", "desorption": {"log10_prefactor_per_second_at_400_C": 18.2, "log10_rate_constant_per_second": {"r²SCAN+rVV10": [8.8, 10.9, 12.2], "rev-vdW-DF2": [9.0, 11.1, 12.4], "optB88-vdW": [6.7, 9.3, 10.9], "HSE06-D3(BJ)": [7.9, 10.2, 11.7], "ωB97M-V": [9.1, 11.1, 12.4], "spread": [2.4, 1.8, 1.5]}}}, "fastest_reaction_by_r²SCAN+rVV10_at_400_C": {"equation": "O–H* + SiMe₃(NMe₂) → O–SiMe₃* + HNMe₂", "doubts": ["Some of these results are doubtful; see the notes after them."], "sort": "exchange of its NMe₂ with the face's O–H", "lengths_at_its_top_Å": {"O–H, parting": 2.16, "H–N, forming": 1.02, "Si–O, forming": 1.93}, "barrier_eV": {"r²SCAN+rVV10": 0.45, "rev-vdW-DF2": 0.48, "optB88-vdW": 0.43, "HSE06-D3(BJ)": 0.54, "ωB97M-V": 0.38, "spread": "0.16 eV (36%)"}, "top_eV": {"r²SCAN+rVV10": -0.64, "rev-vdW-DF2": -0.59, "optB88-vdW": -0.87, "HSE06-D3(BJ)": -0.64, "ωB97M-V": -0.68, "spread": "0.28 eV (44%)"}, "reaction_energy_with_the_by_product_in_the_gas_eV": {"r²SCAN+rVV10": -0.99, "rev-vdW-DF2": -0.92, "optB88-vdW": -1.02, "HSE06-D3(BJ)": -1.01, "ωB97M-V": -1.0, "spread": "0.10 eV (10%)"}, "desorption_barrier_of_the_by_product_eV": {"r²SCAN+rVV10": 0.51, "rev-vdW-DF2": 0.47, "optB88-vdW": 0.66, "HSE06-D3(BJ)": 0.54, "ωB97M-V": 0.54, "spread": "0.19 eV (37%)"}, "vibrations": "calculated", "log10_prefactor_per_second_at_400_C": 12.1, "notes_on_the_results": {"doubts": ["An approximate top stands in for its transition state, so its rate is rough.", "Its top is a saddle that a separate search of ours found, and wasn't converged again here."]}}, "log10_rate_of_the_fastest_reaction_per_site_per_second": {"r²SCAN+rVV10": [3.3, 2.4, 1.7], "rev-vdW-DF2": [2.8, 2.0, 1.4], "optB88-vdW": [5.1, 4.1, 3.2], "HSE06-D3(BJ)": [3.3, 2.3, 1.7], "ωB97M-V": [3.7, 2.6, 2.0], "spread": [2.3, 2.1, 1.8]}}}, "inhibitor_layers": {"NH-covered TiN": {"no_layer": "No layer was built, since by r²SCAN+rVV10 the whole molecule leaves within a second even at 100 °C, and no reaction that was found would leave a lasting product within an hour at 1 kPa and up to 400 °C."}, "SiO₂": {"form": "a layer of SiC₃H₉ from SiMe₃(NMe₂), held by Si–O bonds, in place of some of the face's H (SiMe₃(NMe₂) + H* → SiC₃H₉* + C₂H₇N)", "molecules_in_the_cell": 4, "molecules_per_nm2": 2.8, "height_Å": 3.1, "bonds_to_the_face": {"Si–O": {"for_each_molecule": 1.0, "mean_Å": 1.67}}, "share_of_the_face_hidden_from_above": 0.79, "widest_opening_from_above_Å": 3.2, "widest_opening_with_one_missing_Å": 5.1, "face's_protons_left_in_the_cell": {"O–H": 2}, "energy_of_adding_the_first_eV": {"r²SCAN+rVV10": -1.06, "rev-vdW-DF2": -0.97, "optB88-vdW": -1.11, "HSE06-D3(BJ)": -1.12, "ωB97M-V": -1.06, "spread": "0.15 eV (14%)"}, "loss_by_heat": {"equation": "C₃H₉OSi* + H* → C₃H₁₀OSi", "doubts": ["Some of these results are doubtful; see the notes after them."], "top_eV": {"r²SCAN+rVV10": 1.49, "rev-vdW-DF2": 1.39, "optB88-vdW": 1.46, "HSE06-D3(BJ)": 1.59, "ωB97M-V": 1.52, "spread": "0.20 eV (13%)"}, "reaction_energy_with_the_by_product_in_the_gas_eV": {"r²SCAN+rVV10": 2.16, "rev-vdW-DF2": 1.95, "optB88-vdW": 2.21, "HSE06-D3(BJ)": 2.31, "ωB97M-V": 2.17, "spread": "0.36 eV (17%)"}, "vibrations": "calculated and estimated", "log10_rate_per_molecule_per_second": {"r²SCAN+rVV10": [-1.4, 2.0, 4.1], "rev-vdW-DF2": [-0.4, 2.7, 4.7], "optB88-vdW": [-1.5, 2.2, 4.3], "HSE06-D3(BJ)": [-2.5, 1.3, 3.5], "ωB97M-V": [-1.7, 1.8, 3.9], "spread": [2.1, 1.4, 1.2]}, "notes_on_the_results": {"doubts": ["Its top has no imaginary vibration among the atoms that were moved, so it's very flat, or needs more of the face to move.", "A path with a saddle 0.28 eV lower was passed over, for its poorer product or its other stages.", "The step C₃H₉OSi* + H* → C₃H₁₀OSi uses up a cell's 2 remaining acidic H, so by itself it can take at most 2 of its 4 molecules, and only thins the layer.", "The layer is crowded, in that its weakest molecule gains 0.4 eV less than a lone one in r²SCAN+rVV10. Any one molecule's loss can relieve that, so a fast loss may only thin the layer."]}}, "loss_by_H₂": {"equation": "C₃H₉Si* + H₂ → C₃H₁₀Si + H*", "doubts": ["Some of these results are doubtful; see the notes after them."], "top_eV": {"r²SCAN+rVV10": 2.46, "rev-vdW-DF2": 2.38, "optB88-vdW": 2.44, "HSE06-D3(BJ)": 2.45, "ωB97M-V": 2.59, "spread": "0.21 eV (9%)"}, "reaction_energy_with_the_by_product_in_the_gas_eV": {"rev-vdW-DF2": 1.13, "optB88-vdW": 1.4, "HSE06-D3(BJ)": 1.21, "ωB97M-V": 1.29}, "vibrations": "calculated", "log10_rate_per_molecule_per_second": {"rev-vdW-DF2": [-19.4, -14.2, -10.9], "optB88-vdW": [-20.0, -14.7, -11.3], "HSE06-D3(BJ)": [-14.7, -11.3], "ωB97M-V": [-21.4, -15.8, -12.2]}, "notes_on_the_results": {"doubts": ["The layer is crowded, in that its weakest molecule gains 0.4 eV less than a lone one in r²SCAN+rVV10. Any one molecule's loss can relieve that, so a fast loss may only thin the layer."]}}}}, "precursor_on_a_full_layer": {"SiO₂": {"note": "These take the layer as given, though r²SCAN+rVV10 doesn't show it to stay at 400 or 550 °C.", "cell": "1.45 nm², with 149 atoms in the slab and its layer, 1×1 k-points and a cutoff of 540 eV", "not_searched": ["The clean face's reaction MoCl₅ → MoCl₄* + Cl* wasn't searched here."], "whole_molecule": {"held_by": "no bond or hydrogen bond, going by distances", "shortest_distances_Å": {"its Cl to an inhibitor's H": 2.87}, "height_of_its_Mo_above_the_undisturbed_layer's_highest_heavy_atom_Å": 1.3, "bader_charge_of_the_bound_molecule_e": -0.01, "binding_energy_eV": {"r²SCAN+rVV10": -0.56, "rev-vdW-DF2": -0.51, "optB88-vdW": -0.76, "HSE06-D3(BJ)": -0.73, "spread": "0.25 eV (45%)"}, "vibrations": "estimated", "desorption": {"log10_rate_constant_per_second": {"r²SCAN+rVV10": [12.5, "at once", "at once"], "rev-vdW-DF2": [13.0, "at once", "at once"], "optB88-vdW": [10.6, 12.0, 12.8], "HSE06-D3(BJ)": [10.9, 12.2, 12.9], "spread": [2.4, null, null]}}}, "fastest_reaction_by_r²SCAN+rVV10_at_400_C": {"equation": "O–[C₃H₉Si]* + MoCl₅ → O–MoCl₄* + [C₃H₉Si]Cl, where the inhibitor's group is in square brackets", "sort": "an attack across the Si–O bond that anchors the inhibitor", "lengths_at_its_top_Å": {"Si–O, parting": 2.84, "Si–Cl, forming": 3.61, "Mo–O, forming": 1.97}, "barrier_eV": {"r²SCAN+rVV10": 1.67, "rev-vdW-DF2": 1.73, "optB88-vdW": 1.61, "HSE06-D3(BJ)": 1.74, "spread": "0.13 eV (8%)"}, "top_eV": {"r²SCAN+rVV10": 1.11, "rev-vdW-DF2": 1.22, "optB88-vdW": 0.86, "HSE06-D3(BJ)": 1.01, "spread": "0.36 eV (32%)"}, "reaction_energy_with_the_by_product_in_the_gas_eV": {"r²SCAN+rVV10": 0.11, "rev-vdW-DF2": 0.23, "optB88-vdW": 0.24, "HSE06-D3(BJ)": 0.0, "spread": "0.24 eV (218%)"}, "desorption_barrier_of_the_by_product_eV": {"r²SCAN+rVV10": 0.28, "rev-vdW-DF2": 0.19, "optB88-vdW": 0.57, "HSE06-D3(BJ)": 0.31, "spread": "0.38 eV (136%)"}, "vibrations": "estimated", "log10_prefactor_per_second_at_400_C": 12.2}, "log10_rate_of_the_fastest_reaction_per_site_per_second": {"r²SCAN+rVV10": [-12.0, -9.5, -7.8], "rev-vdW-DF2": [-13.1, -10.3, -8.5], "optB88-vdW": [-9.6, -7.6, -6.3], "HSE06-D3(BJ)": [-11.1, -8.7, -7.2], "spread": [3.5, 2.7, 2.2]}, "other_reactions": [{"equation": "O–H* + MoCl₅ → O–MoCl₄* + HCl", "doubts": ["Some of these results are doubtful; see the notes after them."], "r²SCAN+rVV10": {"top_eV": 1.68, "reaction_energy_with_the_by_product_in_the_gas_eV": 0.57}, "notes_on_the_results": {"doubts": ["Its saddle wasn't followed down to the reactants and the products."]}}]}}, "precursor_on_a_layer_with_one_molecule_missing": {"SiO₂": {"note": "These take the layer as given, though r²SCAN+rVV10 doesn't show it to stay at 400 or 550 °C.", "cell": "1.45 nm², with 137 atoms in the slab and its layer, 1×1 k-points and a cutoff of 540 eV", "not_searched": ["The clean face's reaction MoCl₅ → MoCl₄* + Cl* wasn't searched here."], "whole_molecule": {"held_by": "no bond or hydrogen bond, going by distances", "shortest_distances_Å": {"its Cl to the face's Si": 3.53}, "height_of_its_Mo_above_the_undisturbed_layer's_highest_heavy_atom_Å": 0.4, "bader_charge_of_the_bound_molecule_e": 0.0, "binding_energy_eV": {"r²SCAN+rVV10": -0.66, "rev-vdW-DF2": -0.58, "optB88-vdW": -0.86, "HSE06-D3(BJ)": -0.81, "spread": "0.28 eV (42%)"}, "vibrations": "estimated", "desorption": {"log10_prefactor_per_second_at_400_C": 16.5, "log10_rate_constant_per_second": {"r²SCAN+rVV10": [11.6, 12.7, "at once"], "rev-vdW-DF2": [12.4, "at once", "at once"], "optB88-vdW": [9.6, 11.2, 12.2], "HSE06-D3(BJ)": [10.1, 11.6, 12.5], "spread": [2.8, null, null]}}}, "fastest_reaction_by_r²SCAN+rVV10_at_400_C": {"equation": "O–H* + MoCl₅ → O–MoCl₄* + HCl", "sort": "exchange of its Cl with the face's O–H", "lengths_at_its_top_Å": {"O–H, parting": 1.31, "H–Cl, forming": 1.47, "Mo–O, forming": 1.99}, "barrier_eV": {"r²SCAN+rVV10": 0.84, "rev-vdW-DF2": 0.98, "optB88-vdW": 0.98, "HSE06-D3(BJ)": 1.0, "spread": "0.16 eV (19%)"}, "top_eV": {"r²SCAN+rVV10": 0.18, "rev-vdW-DF2": 0.41, "optB88-vdW": 0.12, "HSE06-D3(BJ)": 0.19, "spread": "0.29 eV (161%)"}, "reaction_energy_with_the_by_product_in_the_gas_eV": {"r²SCAN+rVV10": 0.12, "rev-vdW-DF2": 0.32, "optB88-vdW": 0.11, "HSE06-D3(BJ)": 0.03, "spread": "0.29 eV (242%)"}, "vibrations": "calculated and from the clean face and estimated", "log10_prefactor_per_second_at_400_C": 12.1, "notes_on_the_results": {"doubts": ["In DFT its products didn't keep the equation's bonds while they lay together on the surface, so only their energy apart is given."]}}, "log10_rate_of_the_fastest_reaction_per_site_per_second": {"r²SCAN+rVV10": [-2.1, -1.8, -1.5], "rev-vdW-DF2": [-4.3, -3.5, -3.0], "optB88-vdW": [-1.5, -1.3, -1.2], "HSE06-D3(BJ)": [-2.2, -1.9, -1.6], "spread": [2.8, 2.2, 1.8]}, "other_reactions": [{"equation": "O–[C₃H₉Si]* + MoCl₅ → O–MoCl₄* + [C₃H₉Si]Cl, where the inhibitor's group is in square brackets", "doubts": ["Some of these results are doubtful; see the notes after them."], "r²SCAN+rVV10": {"top_eV": 1.19, "reaction_energy_with_the_by_product_in_the_gas_eV": -0.05}, "notes_on_the_results": {"doubts": ["Its saddle wasn't followed down to the reactants and the products."]}}]}}, "comparison": {"about": "These are calculated steps on ideal slabs, and no forecast of whether or where a film grows, even where the methods agree. A rule that we built on such steps called 22 of 50 published cases of selective deposition rightly (44%), where always saying “no selectivity” gets 25. What follows comes from the same states as the rates above. The precursor's uptake is how often an empty site gains it for at least a second. Where the bound molecule stays that long, every collision is assumed to count, less any that a calculated saddle before that state turns back. Otherwise it's the collisions times the chance of its likeliest reaction that leaves its central atom there. It has a range where a product can fall back or carry that atom off, or where the whole molecule, if it ignored its neighbours, would fill most sites but leaves within a second, as the further step that uses that state up takes a second or no time. Where r²SCAN+rVV10 has a by-product leave within that second, its calculated exit is the further step, and gives no range. By our own criterion the inhibitor stays where a lone molecule takes the layer's form within 100 s at 100 Pa, and then can't return to the gas within a second. A form that loses an H to a metal, or an acidic one to a bare metallic nitride's N or a metal's adsorbed O (whose hop to the metal is assumed), stays instead unless it's over 0.2 eV uphill in free energy, with that H adsorbed or gone as H₂ at 0.1 Pa, and always where we lack the H's energy. The layer is then taken to be complete, unless heat removes one of its molecules, or takes one over the top of a scission on a metal (other than a β hydrogen's), within a second, which may only thin it, and the precursor then has no rate. Nor has it where a form that wouldn't last crosses such a top, or loses one of two fragments other than H, sooner than it returns to the gas. Otherwise, where no form stays the surface is taken to be clean, though a few molecules may still break there, and where only another form does, whose layer wasn't calculated, the precursor has no rate. A layer is full by our own cut-off on what a further molecule gains, and a missing molecule's site is as it was before the inhibitor came. Further bonds, cross-links and reactions of a molecule's leftover ligands are left out, and only a few sorts of loss were searched. A form that has given off a by-product is assumed not to return, though on a hydroxylated oxide it might, by taking a neighbouring OH's proton.", "the_inhibitor's_fate": {"NH-covered TiN": {"r²SCAN+rVV10": ["reacts too slowly to stay", "reacts too slowly to stay", "reacts too slowly to stay"], "rev-vdW-DF2": ["reacts too slowly to stay", "reacts too slowly to stay", "reacts too slowly to stay"], "optB88-vdW": ["reacts too slowly to stay", "reacts too slowly to stay", "reacts too slowly to stay"]}, "SiO₂": {"r²SCAN+rVV10": ["stays", "is thinned by heat", "is thinned by heat"], "rev-vdW-DF2": ["stays", "is thinned by heat", "is thinned by heat"], "optB88-vdW": ["stays", "is thinned by heat", "is thinned by heat"], "HSE06-D3(BJ)": ["stays", "is thinned by heat", "is thinned by heat"], "ωB97M-V": ["stays", "is thinned by heat", "is thinned by heat"]}}, "log10_of_the_precursor's_uptake_on_NH-covered TiN_over_that_on_SiO₂": {"without the inhibitor": {"r²SCAN+rVV10": [1.0, 1.8, 2.2], "rev-vdW-DF2": [2.0, "-0.2 to 2.5", -0.2], "optB88-vdW": [0.0, -0.5, -0.5], "spread": [2.0, 3.0, 2.7]}}, "at_400_C": {"the inhibitor": "By r²SCAN+rVV10, on NH-covered TiN the inhibitor reacts too slowly to stay, and on SiO₂ it is thinned by heat. On SiO₂ the inhibitor's own barrier is rough, as its top is no saddle. On SiO₂ heat removes a better-held molecule of the layer in very roughly 10^-2 s (C₃H₉OSi* + H* → C₃H₁₀OSi, +2.2 eV), but that uses up the acidic H, and so only thins it. What that leaves can differ from the calculated gap.", "without the inhibitor": "By r²SCAN+rVV10, on NH-covered TiN the precursor binds by 2.5 eV and stays, and is assumed to be taken up at every collision, which is an upper limit, as any barrier on its way in is left out. On NH-covered TiN it has no bond, and is held only as an ion (-0.9 e), so that binding probably weakens as more arrive, and no hybrid checked it. On SiO₂ the precursor is taken up by reacting (O–H* + MoCl₅ → O–MoCl₄* + HCl), at about 10^2 s⁻¹. On SiO₂ that reaction may have an easier way than the one that is given, so the rate may be too low. Its calculated uptake is at least tenfold faster on NH-covered TiN by r²SCAN+rVV10, but left undecided between the two by rev-vdW-DF2, but within tenfold on the two by optB88-vdW. It's over 1 s⁻¹ on both by all 3 methods."}}}